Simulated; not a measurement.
{"film": "MoSi2", "face": "tetragonal MoSi₂(112)", "precursor": "Mo(CO)6", "co_reactants": ["SiHCl3", "H2"], "about": "A calculated cycle of thermal atomic layer deposition (ALD), in growth on one face of the film itself, so it says nothing of nucleation on another material. Its values are calculated, and use a measurement only where they say so. The precursor and the process may never have been tried, and volatility wasn't calculated. * marks an adsorbed species, (g) a gas and (s) a solid. Formulas show which atoms are joined, and no multiple bonds.", "caveat": "In rev-vdW-DF2's tests of this slab with Cl, CO and an adatom, a finer k-mesh than the energies' moved an energy of adsorption by up to 0.02 eV (1.8%), a wider cell (where the site was the same) by 0.03 eV (2.3%), and more held layers by 0.09 eV (7.4%), where the percentages are of those energies' mean size. Its outer atoms shift off their symmetric places, in patterns that lie within 0.02 eV a cell of one another. The film is taken to be this form of the crystal, though it may grow in another, or be amorphous.", "series": ["Thermal ALD on tetragonal MoSi₂(112) with SiHCl3 and then H2, in which the metal's precursor changes", "Thermal ALD on tetragonal MoSi₂(112) from Mo(CO)6, in which the co-reactant changes", "Thermal ALD from Mo(CO)6 and SiHCl3 and then H2, in which the film or its face changes"], "conditions": "Mo(CO)6 at 10 Pa for 2 s, then SiHCl3 at 100 Pa for 10 s, then H2 at 100 Pa for 10 s, each followed by 5 s in vacuum.", "method": {"slab": "The slab was cut from the crystal at rev-vdW-DF2's lattice (a = 3.215, c = 7.867 Å), and is 8.3 Å thick, with its lowest 57% of atoms held and Si outermost. In rev-vdW-DF2 it had the lowest surface energy of 19 endings of 9 low-index faces that aren't polar, each in its smallest cell, at chemical potentials midway between those of the film's equilibria with its two neighbouring solids.", "dft": "Plane-wave PAW DFT in our DFT code. Each adsorbed fragment and each step was calculated alone on a slab about 11 to 14 Å wide. Learned potentials proposed poses and paths, and rev-vdW-DF2 gave the structures and the adsorbates' harmonic vibrations. r²SCAN+rVV10, optB88-vdW and RPBE are single points on those. optB88-vdW is close kin to rev-vdW-DF2, so their agreement shows little. RPBE has no dispersion, and can leave a molecule unbound on those structures, which acts as a false barrier to its landing, so its kinetics means little for bulky precursors.", "network": "The steps were listed by rule: the loss of each ligand, the scissions of small fragments, chosen transfers of H and of ligands, and the ways to volatile products. A step outside that list may be faster. A metal complex or silane that any of our cycles doses is taken only in the pose in which it lands, even where a step makes it on the face. Some have a form that is lower by 0.2 to about 2 eV, so such a step can be far too slow. No step here joins C* to C2*, which can matter. ", "rates": "Harmonic transition-state theory, on the adsorbates' own modes less a saddle's lowest, with those under 50 cm⁻¹ raised to that, and ideal gases with their full entropy. There's no tunnelling, and equivalent paths count once. Diffusion and a molecule's landing in its adsorbed state are assumed to have no barrier. An atom joins or leaves a solid, with no barrier, as a bare adatom. On a flat face a lone one usually lies well above the solid, so the last ligand may leave more easily at a real step or island. A metal atom can also do so with one of the face's O, as at a kink, and in a further run with one halogen. Either can give etching, which may or may not be real. Where DFT's layers of a compound film's own elements, or of Al or Zn, gather into islands, atoms also pass straight between those and the solids, which can speed etching as well as growth, though a step's values are a lone adatom's. Other atoms first have to leave theirs.", "simulation": "Our own mean-field rate equations, with 15 sites a nm² and nothing fitted to measurements, ran from the clean face for up to 100 cycles. Residues can go on building up for thousands, so even a growth that isn't marked as still changing may later fall, or stop. By-products never return, one with a metal, Si or B but no C or H leaves no faster than its vapour pressure in that functional allows (where it isn't also a reactant, and the calculated solids and 100 Pa of O2 can make it up; RPBE's is often many powers of ten above the others', and can give false etching), and the face keeps its structure. In a cycle, residues stay on top and block the face, and a solid that their chemical potentials favour is only noted. The precursor was also run by itself, on the steps that all its cycles on this face share, and once more with its metal's carbides, nitrides, oxides and phosphides free to grow and one atomic layer of the film within reach. Any carbon of its own can also become graphite, with no barrier, in a third such run, and in no other. In those three its own O, and its N except on a nitride, are crowded as its other fragments are. No other solid has a surface of its own, so the model can miss the growth of an oxide that ends a real window. The cycles ended sooner only where they repeated exactly, or were very slow to integrate. Any others are marked as still changing if their deposit varied by over 5% plus 0.005 atoms a nm² in the last 30, unless they swing. A swing's mean can depend on the time steps. The metal and each calculated compound of the film's two elements can grow, with no barrier to nucleation or to mixing, though a bare metal atom reaches a compound only through its pure solid, and one atomic layer of the earlier film can react in each cycle, or in the whole of a reactant's run by itself. Many windows rest on that depth. Si or B that nothing takes up stays adsorbed, so its dose limits itself by assumption. Bare foreign adatoms that are under 1e-20 a site name no solid, unless the face also holds islands of them, or bare carbon chains.", "crowding": "A fragment's binding weakens as in DFT's layers of it, or of one with the same two or more atoms other than H, and steeply beyond the densest, which a small cell can make too sharp for a large ligand. Any other, and NH3, is raised by the layer's spreading pressure times its van der Waals footprint, and if it's volatile by at most its binding. Any attraction in DFT's layers is left out, unless single atoms gather into islands. A gas with a calculated vapour pressure counts as volatile above 1e-4 Pa, a sharp switch that can itself start or stop the growth. Only this cycle's own layers lend their curves, so another cycle on this face may crowd the same fragment differently. A molecule that may lie on top of the layer takes almost no room, so one that evaporates slowly can pile up past a layer. A metal complex's saddle is raised as its reactants are, and any other by the mean of its two sides. There are no hydrogen bonds between unlike species, so NH3 and H2O are hindered too much. In 5678 of our rev-vdW-DF2 calculations of a fragment or a saddle in a layer of another, made after this rule was chosen, the mean rise was 0.52 eV, and 0.80 eV by this rule, whose mean error was 0.50 eV (77% of the rises' mean size). 40% of those layers were of O, CO, Cl or F, and 75% on pure metals. A full layer can jam, since a step's products need their whole size in it, which can give a false lack of growth. Growth can be very sensitive to those sizes: making one residue 7% smaller cut one cycle's a hundredfold, and giving fragments that differ only in H their own sizes, in place of one, moved some onsets by over 200 K, in several functionals alike. The model also assumes that H crowds only H, that bare metal atoms crowd only each other, that a co-reactant's own O, N, halogen, Si, B, Al or Zn species crowd only each other (but for O beside a halide or oxide precursor), and that all the rest crowd each other. In DFT's layers those groups do crowd each other. The assumption stands in for a real layer's defects and for reactions on top of it, so the groups' amounts can add up to more than a real face holds. One further run has a single group."}, "checks_against_measurements": ["This model missed our pass mark against published processes (70% of each outcome right, and temperatures within 50 K, better than guessing their median and 75% in order). So did an earlier version, whose cases guided its changes. It ran at its own doses, on flat faces, and is fitted to no case, but wasn't built blind to any. Growth counted, self-limited or not, at any temperature that the paper tried, unless one foreign solid stayed favoured. The figures are rev-vdW-DF2's. Its new cases are too few for a pass. Of 6 processes that grew the metal, it grew it in 3, but all of those are just old cases with one more dose. In 6 that grew an oxide or a nitride, it grew no metal, but nothing else either. For 7 precursors, its temperatures of decomposition were a mean 219 K from the published ones (42% of the absolute temperature; +162 K with its sign), or 120 K (23%; +40 K) if their carbon can become graphite, against 85 K for guessing their median. Many of the published ones are only upper bounds, and one is disputed. On the old cases, which are no test of the changes, it grew the metal in 19 of the 24 that did (RPBE in 4, and rev-vdW-DF2 in 2 if every adsorbate crowds every other), and wrongly in 3 of the 11 that didn't. It was off by 78 K (16%; +58 K) in 18 lowest reported temperatures of growth, against 47 K for guessing, and by 267 K (50%; +255 K) in 8 of decomposition, or 126 K (24%; +37 K) with graphite, against 86 K. Temperatures outside 50 to 650 °C count as those ends, and without graphite 9 of the 15 precursors didn't decompose below 650 °C. Most of the processes that grew the metal burn the ligands of Ru, Rh or Ir, and none confirms the model's growth from a chloride, or of a silicide or an aluminide.", "Against the tabulated enthalpies of 26 whole reactions of 12 precursors (halides, carbonyls and RuO₄), for each molecule of precursor, the mean absolute error was 1.57 eV (47% of the mean size) in rev-vdW-DF2, 1.59 (47%) in r²SCAN+rVV10, 1.94 (57%) in optB88-vdW and 1.76 (52%) in RPBE. Every one was too far uphill in every method, so the methods' spread doesn't show this error. VASP repeated three of them in all but RPBE, and was a further 0.05 to 0.36 eV uphill (2% to 13% of the error). In rev-vdW-DF2, 93 differences between them of over 0.3 eV (5.1 on average) were 15% off, and 95% had the right sign. So rev-vdW-DF2 missed our pass mark (0.5 eV and 15%). For 3 that burn two precursors' ligands, the mean absolute error was 5.53 eV (8.9% of the mean size) in rev-vdW-DF2, 4.46 (7.1%) in r²SCAN+rVV10, 5.67 (9.1%) in optB88-vdW and 4.88 (7.8%) in RPBE. So rev-vdW-DF2 missed our pass mark (the same).", "Against 15 barriers of small molecules on Ru, Rh, Ir and NiAl, derived from measurements (three are those of functionals that match molecular beams, one of them RPBE), the mean absolute error was 0.41 eV (46% of the mean size) in rev-vdW-DF2, 0.50 (55%) in r²SCAN+rVV10, 0.35 (39%) in optB88-vdW and 0.16 (18%) in RPBE. On average rev-vdW-DF2 put the 7 from the gas 0.56 eV (77%) too low, the 5 splittings on the surface 0.29 eV (31%) too low and the 3 recombinations 0.28 eV (22%) too high. In rev-vdW-DF2, 29 differences between them of over 0.2 eV (0.87 on average) were 58% off, and 86% had the right sign. So rev-vdW-DF2 missed our pass mark (0.2 eV and 25%, with differences under 50% off and 85% right in sign). RPBE met it. Trends between faces are barely tested. No measured case had a halogen, a precursor or a large ligand, or was on Mo or a silicide.", "Against 9 binding energies of H, O and small molecules on Ru, Rh and Ir, derived from measurements, the mean absolute error was 0.33 eV (29% of the mean size) in rev-vdW-DF2, 0.49 (43%) in r²SCAN+rVV10, 0.33 (29%) in optB88-vdW and 0.29 (25%) in RPBE. In rev-vdW-DF2, all of them were too strong. RPBE's error is mostly that of NH₃ and two alkanes, which it binds too weakly or not at all. In rev-vdW-DF2, 7 differences between them of over 0.2 eV (0.61 on average) were 25% off, and 100% had the right sign. So rev-vdW-DF2 missed our pass mark (0.2 eV and 25%, with differences under 50% off and 85% right in sign). Trends between faces are barely tested. No measured case had a halogen, a precursor or a large ligand, or was on Mo or a compound."], "this_network": {"fragments": 61, "steps": {"with a saddle": 84, "with no saddle on their lowest proposed path": 3, "dropped, since a fragment of theirs falls apart by itself": 1}, "layers": 16}, "how_steps_are_given": "Each functional's list is the reaction energy and the barrier (electronic, in eV), and log10 of the rate constant per second at 200, 300 and 400 °C. All are for the bare face, and count from reactants that lie apart, so crowding changes them. A rate is the constant times each reactant's coverage, and a landing's is for one site at its dose's pressure. The bonds and the prefactor are rev-vdW-DF2's, and the prefactor goes with the electronic barrier at 300 °C. The lists of fastest steps rank only scissions, chosen transfers and desorption, and not additions or most other reverse steps, which may be faster.", "cycle": {"simulation": "rev-vdW-DF2's at 400 °C", "outcome": "no growth of MoSi2", "route": "A closed route for one unit of film, which doesn't run at any useful rate. It's pieced together from the commonest steps in any of that simulation's cycles, with a preference for taking up a co-reactant and for ordinary by-products.", "net": {"reaction": "Mo(CO)6(g) + 2 SiHCl3(g) + 2 H2(g) → MoSi2(s) + 6 CO(g) + 6 HCl(g)", "electronic energy, and free energy at 200, 300 and 400 °C with each gas at 1 bar, in eV": {"rev-vdW-DF2": [8.1, 3.06, 2.09, 1.12], "r²SCAN+rVV10": [8.49, 3.45, 2.48, 1.51], "optB88-vdW": [8.68, 3.64, 2.66, 1.7], "RPBE": [7.43, 2.39, 1.41, 0.45]}, "agreement": "The functionals agree on the sign at 300 °C, where they differ by up to 1.25 eV, or 58% of its mean size.", "by_other_methods": {"about": "Enthalpy at 298 K, partly from measurement. The gases and the solid's free atoms are in each method, in Gaussians, with rev-vdW-DF2's vibrations. The atoms condense by their elements' measured enthalpies of sublimation (CRC Handbook, 2000), and a compound forms from its elements in rev-vdW-DF2. It has no spin–orbit coupling, whose lowering of a heavy atom would put deposition further downhill. No rate or simulation uses it. Against the tabulated enthalpies of 12 reductions of gaseous halides and oxides by H₂, the mean absolute error was 0.46 eV (20% of the mean size) in ωB97M-V, 0.55 (23%) in ωB97M(2) and 0.35 (15%) in CCSD(T). So ωB97M-V missed our pass mark (0.5 eV and 15%). On the 26 reactions by which the slabs' methods were checked, the mean absolute error was 0.72 eV (21% of the mean size) in ωB97M-V, 0.85 (25%) in ωB97M(2) and 0.32 (9.4%) in CCSD(T). On the 3 that burn ligands, the mean absolute error was 1.68 eV (2.7% of the mean size) in ωB97M-V, 1.68 (2.7%) in ωB97M(2) and 0.32 (2.1%) in CCSD(T) (on the 1 that gave a value). No scored case had Rh or Ir.", "enthalpy_at_25_°C_eV": {"CCSD(T)": 5.37, "ωB97M-V": 5.32, "ωB97M(2)": 6.03}}}, "doses": [{"dose": "Mo(CO)6", "sum": "Mo(CO)6(g) + 2 Si* → MoSi2(s) + 6 CO(g)", "steps": [{"step": "Mo(CO)6(g) → Mo(CO)6*", "rev-vdW-DF2": [-0.54, 0.0, 3.7, 2.8, 2.3], "r²SCAN+rVV10": [-0.63, 0.0, 3.7, 3.6, 3.0], "optB88-vdW": [-0.64, 0.0, 3.7, 3.7, 3.0], "RPBE": [1.01, 1.01, -12.8, -10.8, -9.3]}, {"step": "Mo(CO)6* → Mo(CO)5* + CO*", "rev-vdW-DF2": [-0.49, 0.68, 5.1, 6.4, 7.3], "r²SCAN+rVV10": [-0.49, 0.76, 4.2, 5.6, 6.6], "optB88-vdW": [-0.44, 0.71, 4.8, 6.1, 7.0], "RPBE": [-0.6, 0.82, 3.6, 5.1, 6.2], "bonds_at_the_saddle": "Mo–C 3.10 Å", "log10_prefactor": 12.4}, {"step": "Mo(CO)5* → Mo(CO)4* + CO*", "rev-vdW-DF2": [-0.43, 0.38, 8.2, 8.8, 9.3], "r²SCAN+rVV10": [-0.39, 0.44, 7.5, 8.3, 8.8], "optB88-vdW": [-0.17, 0.47, 7.2, 8.0, 8.6], "RPBE": [0.12, 0.63, 5.5, 6.6, 7.4], "bonds_at_the_saddle": "Mo–C 2.65 Å", "log10_prefactor": 12.2}, {"step": "Mo(CO)4* → Mo(CO)3* + CO*", "rev-vdW-DF2": [-0.26, 3.1, 4.9, 6.3], "r²SCAN+rVV10": [-0.17, 1.06, 2.2, 4.2, 5.6], "optB88-vdW": [-0.29, 0.94, 3.5, 5.3, 6.5], "RPBE": [-0.5, 0.75, 5.5, 7.0, 8.0], "bonds_at_the_saddle": "Mo–C 2.63 Å", "log10_prefactor": 13.5}, {"step": "Mo(CO)3* → Mo(CO)2* + CO*", "rev-vdW-DF2": [0.52, 0.72, 5.3, 6.6, 7.5], "r²SCAN+rVV10": [0.61, 0.8, 4.5, 5.9, 6.9], "optB88-vdW": [0.5, 0.75, 5.0, 6.3, 7.3], "RPBE": [0.52, 0.84, 4.0, 5.5, 6.6], "bonds_at_the_saddle": "Mo–C 2.31 Å", "log10_prefactor": 12.9}, {"step": "Mo(CO)2* → Mo(CO)* + CO*", "rev-vdW-DF2": [1.2, 1.56, -3.9, -1.0, 1.0], "r²SCAN+rVV10": [1.31, 1.6, -4.3, -1.3, 0.8], "optB88-vdW": [1.2, 1.56, -3.8, -1.0, 1.1], "RPBE": [1.25, 1.51, -3.3, -0.5, 1.4], "bonds_at_the_saddle": "Mo–C 2.86 Å", "log10_prefactor": 12.8}, {"step": "Mo(CO)* → Mo* + CO*", "rev-vdW-DF2": [1.21, 1.21, -0.3, 1.9, 3.4], "r²SCAN+rVV10": [1.37, 1.37, -2.0, 0.7, 2.5], "optB88-vdW": [1.21, 1.21, -0.4, 1.7, 3.2], "RPBE": [1.33, 1.35, -2.2, 0.3, 2.0], "bonds_at_the_saddle": "Mo–C 2.63 Å", "log10_prefactor": 12.6}, {"step": "CO* → CO(g)", "times": "6", "rev-vdW-DF2": [0.76, 0.76, 8.5, 9.8, 10.6], "r²SCAN+rVV10": [0.72, 0.72, 9.0, 10.2, 11.0], "optB88-vdW": [0.73, 0.73, 8.8, 10.0, 10.8], "RPBE": [0.32, 0.32, 13.0, 13.1, 13.1], "log10_prefactor": 16.5}, {"step": "Mo* → Mo(s)", "reaction_energy_eV": {"rev-vdW-DF2": -0.7, "r²SCAN+rVV10": -0.64, "optB88-vdW": -0.71, "RPBE": -0.48}}, {"step": "1/2 Mo(s) + Si* → 1/2 MoSi2(s)", "times": "2", "reaction_energy_eV": {"rev-vdW-DF2": -0.72, "r²SCAN+rVV10": -0.85, "optB88-vdW": -0.66, "RPBE": -0.72}}]}, {"dose": "SiHCl3", "sum": "2 SiHCl3(g) → 2 HCl(g) + 4 Cl* + 2 Si*", "steps": [{"step": "SiHCl3(g) → SiHCl3*", "times": "2", "rev-vdW-DF2": [-0.4, 0.0, 4.8, 4.8, 4.7], "r²SCAN+rVV10": [-0.41, 0.0, 4.8, 4.8, 4.8], "optB88-vdW": [-0.5, 0.0, 4.8, 4.8, 4.8], "RPBE": [0.22, 0.22, -1.1, -0.4, 0.1]}, {"step": "SiHCl3* → SiCl3* + H*", "times": "2", "rev-vdW-DF2": [-1.22, 0.5, 7.3, 8.1, 8.7], "r²SCAN+rVV10": [-1.36, 0.59, 6.3, 7.3, 8.0], "optB88-vdW": [-1.21, 0.55, 6.8, 7.7, 8.3], "RPBE": [-1.19, 0.67, 5.4, 6.6, 7.4], "bonds_at_the_saddle": "Si–H 1.60 Å", "log10_prefactor": 12.5}, {"step": "SiCl3* → SiCl2* + Cl*", "times": "2", "rev-vdW-DF2": [-0.32, 0.23, 10.1, 10.5, 10.8], "r²SCAN+rVV10": [-0.35, 0.3, 9.3, 9.8, 10.2], "optB88-vdW": [-0.26, 0.34, 8.8, 9.5, 9.9], "RPBE": [-0.12, 0.61, 6.0, 7.1, 7.9], "bonds_at_the_saddle": "Cl–Si 2.62 Å", "log10_prefactor": 12.5}, {"step": "SiCl2* → SiCl* + Cl*", "times": "2", "rev-vdW-DF2": [-0.26, 0.29, 9.4, 10.0, 10.4], "r²SCAN+rVV10": [-0.31, 0.37, 8.6, 9.3, 9.8], "optB88-vdW": [-0.18, 0.32, 9.1, 9.7, 10.1], "RPBE": [-0.37, 0.32, 9.2, 9.8, 10.2], "bonds_at_the_saddle": "Cl–Si 2.32 Å", "log10_prefactor": 12.6}, {"step": "SiCl* → Cl* + Si*", "times": "2", "rev-vdW-DF2": [-0.59, 0.3, 9.5, 10.1, 10.4], "r²SCAN+rVV10": [-0.56, 0.52, 7.2, 8.1, 8.8], "optB88-vdW": [-0.61, 0.23, 10.3, 10.7, 11.0], "RPBE": [-0.62, 0.35, 9.0, 9.6, 10.1], "bonds_at_the_saddle": "Si–Cl 2.22 Å", "log10_prefactor": 12.7}, {"step": "Cl* + H* → HCl*", "times": "2", "rev-vdW-DF2": [1.75, 1.96, -7.1, -3.6, -1.1], "r²SCAN+rVV10": [1.94, 2.19, -9.5, -5.5, -2.7], "optB88-vdW": [1.8, 2.05, -8.0, -4.3, -1.7], "RPBE": [1.74, 2.02, -7.7, -4.0, -1.5], "bonds_at_the_saddle": "Cl–H 1.47 Å", "log10_prefactor": 13.7}, {"step": "HCl* → HCl(g)", "times": "2", "rev-vdW-DF2": [0.27, 0.27, 11.5, 11.9, 12.1], "r²SCAN+rVV10": [0.29, 0.29, 11.3, 11.7, 12.0], "optB88-vdW": [0.3, 0.3, 11.2, 11.6, 11.9], "RPBE": [-0.01, 0.0, 13.0, 13.1, 13.1], "log10_prefactor": 14.2}]}, {"dose": "H2", "sum": "2 H2(g) + 4 Cl* → 4 HCl(g)", "steps": [{"step": "H2(g) → H2*", "times": "2", "rev-vdW-DF2": [-0.06, 0.0, 5.8, 5.7, 5.7], "r²SCAN+rVV10": [-0.06, 0.0, 5.8, 5.7, 5.7], "optB88-vdW": [-0.08, 0.0, 5.8, 5.7, 5.7], "RPBE": [0.02, 0.02, 5.8, 5.7, 5.7]}, {"step": "H2* → 2 H*", "times": "2", "rev-vdW-DF2": [-0.98, 0.7, 3.0, 4.2, 4.9], "r²SCAN+rVV10": [-1.19, 0.66, 3.4, 4.5, 5.2], "optB88-vdW": [-1.0, 0.76, 2.4, 3.6, 4.5], "RPBE": [0.78, 2.2, 3.4, 4.3], "bonds_at_the_saddle": "H–H 0.95 Å", "log10_prefactor": 10.3}, {"step": "Cl* + H* → HCl*", "times": "4", "values": "as above"}, {"step": "HCl* → HCl(g)", "times": "4", "values": "as above"}]}]}, "competing_reactions": {"fastest_steps_of_each_reactant_and_ligand": {"Mo(CO)6*": [{"step": "Mo(CO)6* → Mo(CO)6(g)", "rev-vdW-DF2": [0.54, 0.54, 13.0, 13.1, 13.1], "r²SCAN+rVV10": [0.63, 0.63, 12.0, 13.1, 13.1], "optB88-vdW": [0.64, 0.64, 11.9, 13.0, 13.1], "RPBE": [-1.01, 0.0, 13.0, 13.1, 13.1], "log10_prefactor": 17.8}, {"step": "Mo(CO)6* → Mo(CO)5* + CO*", "values": "as above"}], "SiHCl3*": [{"step": "SiHCl3* → SiHCl3(g)", "rev-vdW-DF2": [0.4, 0.4, 12.3, 12.8, 13.1], "r²SCAN+rVV10": [0.41, 0.41, 12.2, 12.7, 13.1], "optB88-vdW": [0.5, 0.5, 11.2, 11.9, 12.4], "RPBE": [-0.22, 0.0, 13.0, 13.1, 13.1], "log10_prefactor": 16.3}, {"step": "SiHCl3* → SiCl3* + H*", "values": "as above"}, {"step": "SiHCl3* → SiHCl2* + Cl*", "rev-vdW-DF2": [-1.3, 0.56, 6.7, 7.7, 8.3], "r²SCAN+rVV10": [-1.4, 0.69, 5.3, 6.5, 7.4], "optB88-vdW": [-1.29, 0.65, 5.8, 6.9, 7.7], "RPBE": [-1.25, 0.81, 4.0, 5.5, 6.5], "bonds_at_the_saddle": "Cl–Si 2.26 Å", "log10_prefactor": 12.6}], "H2*": [{"step": "H2* → H2(g)", "rev-vdW-DF2": [0.06, 0.06, 11.5, 11.4, 11.4], "r²SCAN+rVV10": [0.06, 0.06, 11.5, 11.5, 11.4], "optB88-vdW": [0.08, 0.08, 11.3, 11.3, 11.2], "RPBE": [-0.02, 0.0, 12.3, 12.1, 12.0], "log10_prefactor": 12.0}, {"step": "H2* → 2 H*", "values": "as above"}], "CO*": [{"step": "CO* → CO(g)", "values": "as above"}, {"step": "CO* → C* + O*", "rev-vdW-DF2": [-0.61, 0.77, 4.2, 5.6, 6.5], "r²SCAN+rVV10": [-0.75, 0.64, 5.6, 6.7, 7.5], "optB88-vdW": [-0.7, 0.74, 4.6, 5.9, 6.8], "RPBE": [-0.28, 1.02, 1.6, 3.4, 4.6], "bonds_at_the_saddle": "C–O 1.83 Å", "log10_prefactor": 12.4}]}, "the_precursor_alone": {"about": "One dose and purge of the precursor on the clean face at 400 °C, in rev-vdW-DF2's simulation.", "gases_given_off_less_taken_up_per_nm2": {"CO(g)": 0.045, "Mo(CO)6(g)": -0.0076}, "left_on_each_nm2": {}, "one_of_its_routes": "3/7 MoSi2(s) + Mo(CO)6(g) → 2/7 Mo5Si3(s) + 6 CO(g)", "steps": [{"step": "Mo(CO)6(g) → Mo(CO)6*", "values": "as above"}, {"step": "Mo(CO)6* → Mo(CO)5* + CO*", "values": "as above"}, {"step": "Mo(CO)5* → Mo(CO)4* + CO*", "values": "as above"}, {"step": "Mo(CO)4* → Mo(CO)3* + CO*", "values": "as above"}, {"step": "Mo(CO)3* → Mo(CO)2* + CO*", "values": "as above"}, {"step": "Mo(CO)2* → Mo(CO)* + CO*", "values": "as above"}, {"step": "Mo(CO)* → Mo* + CO*", "values": "as above"}, {"step": "CO* → CO(g)", "times": "6", "values": "as above"}, {"step": "Mo* → Mo(s)", "values": "as above"}, {"step": "5/7 MoSi2(s) → 1/7 Mo5Si3(s) + Si*", "times": "2", "reaction_energy_eV": {"rev-vdW-DF2": 0.59, "r²SCAN+rVV10": 0.69, "optB88-vdW": 0.53, "RPBE": 0.58}}, {"step": "1/2 Mo(s) + Si* → 1/2 MoSi2(s)", "times": "2", "values": "as above"}]}, "by_thermodynamics": {"about": "Each reactant's most favourable overall reaction by itself or with the film, whatever its rate, among the calculated solids and this network's gases, by rev-vdW-DF2's free energy at 300 °C.", "Mo(CO)6": {"reaction": "8/3 MoSi2(s) + Mo(CO)6(g) → 3 SiO2(s) + 11/3 MoC(s) + 7/3 SiC(s)", "electronic energy, and free energy at 200, 300 and 400 °C with each gas at 1 bar, in eV": {"rev-vdW-DF2": [-16.04, -13.98, -13.54, -13.11], "r²SCAN+rVV10": [-17.69, -15.62, -15.19, -14.76], "optB88-vdW": [-17.06, -15.0, -14.56, -14.13], "RPBE": [-11.24, -9.18, -8.74, -8.31]}, "agreement": "The functionals agree on the sign at 300 °C, where they differ by up to 6.45 eV, or 50% of its mean size."}, "SiHCl3": {"reaction": "SiHCl3(g) → 1/4 Si(s) + 3/4 SiCl4(g) + 1/2 H2(g)", "electronic energy, and free energy at 200, 300 and 400 °C with each gas at 1 bar, in eV": {"rev-vdW-DF2": [-0.01, -0.08, -0.09, -0.1], "r²SCAN+rVV10": [0.0, -0.07, -0.08, -0.09], "optB88-vdW": [0.0, -0.06, -0.07, -0.09], "RPBE": [0.08, 0.01, 0.0, -0.01]}, "agreement": "The functionals disagree on the sign at 300 °C, where they differ by up to 0.09 eV."}, "H2": "none"}, "decomposition_in_the_gas": {"method": "Single points in Gaussian bases in our DFT code, on PBE0-D3(BJ) structures, for the single steps that a search with the learned potential OrbMol-v2 found likeliest. Saddles have transition-state theory's rates, and bonds that break without one a ceiling, from rejoining at every collision. The rates are for 10 Pa of the vapour in 100 Pa of N2, and are forward ones alone, so less is lost where the products rejoin. Surfaces, chains and routes of several steps aren't counted, and can be far faster. Against 5 measured rates of silanes' and aluminium alkyls' eliminations at high pressure, the rates were off by a mean factor of 18.1 in ωB97M-V, 19.8 in PBE0-D3(BJ) and 86.0 in r²SCAN-D4. As free-energy barriers, in ωB97M-V, 8 differences between them of over 0.2 eV (0.68 on average) were 29% off, and 100% had the right sign. So ωB97M-V missed our pass mark (tenfold, with differences under 50% off and 85% right in sign). No transition metal's rate was checked, nor the slowing at low pressure. These rates aren't in the simulation.", "Mo(CO)6": {"fastest_at_400_°C": "Mo(CO)6 → Mo(CO)5 + CO", "log10 of a ceiling on the calculated channels' forward rate per second at 200, 300 and 400 °C": {"ωB97M-V": [1.6, 4.4, 5.6], "PBE0-D3(BJ)": [0.0, 3.2, 5.1], "r²SCAN-D4": [0.0, 3.2, 5.1], "ωB97M(2)": [0.3, 3.5, 5.2], "CCSD(T)": [1.2, 4.1, 5.5]}}, "SiHCl3": {"fastest_at_400_°C": "SiHCl3 → SiCl2 + HCl", "log10 of the calculated channels' forward rate per second at 200, 300 and 400 °C": {"ωB97M-V": [-18.0, -12.5, -8.6], "PBE0-D3(BJ)": [-16.2, -11.0, -7.4], "r²SCAN-D4": [-15.6, -10.5, -7.0], "ωB97M(2)": [-18.8, -13.1, -9.2], "CCSD(T)": [-18.4, -12.8, -8.9]}}, "H2": {"fastest_at_400_°C": "H2 → 2 H", "log10 of a ceiling on the calculated channels' forward rate per second at 200, 300 and 400 °C": {"ωB97M-V": [-39.8, -31.6, -25.8], "PBE0-D3(BJ)": [-38.0, -30.1, -24.5], "r²SCAN-D4": [-39.4, -31.3, -25.6], "ωB97M(2)": [-39.8, -31.6, -25.8], "CCSD(T)": [-40.2, -31.9, -26.1]}}}}, "simulated_growth": {"about": "Simulated every 25 °C. Growth is the metal's atoms a nm² in the last cycle, and counts from 0.15. It's unlimited, as in chemical vapour deposition, if it's over 30 or if a dose of the precursor by itself still deposits over a quarter as much after 200 to 1,900 s of it, on the shared steps, which lack any traps or routes that this cycle's add. That deposit may then still be changing, by tenfold or more. What one reactant deposits otherwise is named at about that share, and etching is a net loss of the metal. Such rates assume an endless supply of gas. Self-limited growth needn't be saturated, since the cycle may clear the residues that stop a reactant by itself. A window is where growth is self-limited, the metal's share of the deposit is within 9 at.% of the film's, the precursor doesn't go on depositing with its residues, and no foreign solid is named. One is named only if it's favoured at the end of every dose (in unlimited growth, of the precursor's), among the elements and the incomplete set of compounds, nearly all binary, that were calculated. The face also has to hold over one atom a nm² of each of its foreign elements, even if only in whole ligands, so a solid may be favoured within a window too. Of several, the one that gains most for each of its atoms is named, though another may be more stable. All four functionals put every checked deposition from a halide, a carbonyl or RuO4 too far uphill, by about half of its enthalpy's mean size, so a lack of growth, or etching, may be false even where they agree.", "doubt": "The precursor's carbon has no sink in the model's main runs, so any that stays shuts the face, and limits the growth by assumption. A lack of deposition by the precursor alone, or a window's upper end, is therefore no sign that it's stable. In the other limit, if its carbon can also become graphite with no barrier, which may be too easy, the precursor alone still stops up to 650 °C in rev-vdW-DF2. Other residues, or fragments that don't reach bare C, can still shut the face, so that is no sign of stability either. ", "rev-vdW-DF2": {"outcomes": {"50 to 650 °C": "no growth of MoSi2"}, "°C": [100, 150, 200, 250, 300, 350, 400], "Mo in a cycle": [0, 0, 0, 0, 0, 0.0057, 0.0076], "Si in a cycle": [0, 0, 0, 0.0057, 0.0084, 0.011, 0.015], "Mo from the precursor alone, with no sink for its carbon": [0, 0, 0, 0.005, 0.005, 0.0057, 0.0076], "Mo from the precursor alone, if its residues can form solids, and its carbon graphite, with no barrier": [0, 0, 0, 0.005, 0.005, 0.0057, 0.0076], "C left in broken ligands by its first dose": [0, 0, 0, 0, 0, 0, 0], "at_400_°C_where_the_cycles_give_no_growth": {"left_on_each_nm2": {"Cl*": 2.7, "Si*": 0.25, "H*": 0.086}, "most_limiting_step": "Mo(CO)6* → Mo(CO)5* + CO*, in the dose and purge of Mo(CO)6. Its barrier on the bare face is 0.68 eV. Made ten times faster both ways, it raises the growth a few cycles later from 0.0076 to 0.075, the most of 15 tried that pile up no residue. Over the last 20 of 200 more cycles the mean growth is 0.075 with that haste, and 0.0076 without."}}, "r²SCAN+rVV10": {"outcomes": {"50 to 650 °C": "no growth of MoSi2"}, "°C": [100, 150, 200, 250, 300, 350, 400], "Mo in a cycle": [0, 0, 0, 0, 0, 0.0063, 0.0083], "Si in a cycle": [0, 0, 0, 0.0062, 0.0093, 0.013, 0.017], "Mo from the precursor alone, with no sink for its carbon": [0, 0, 0, 0, 0.0079, 0.0063, 0.0083], "Mo from the precursor alone, if its residues can form solids, and its carbon graphite, with no barrier": [0, 0, 0, 0, 0.0079, 0.0063, 0.0083], "C left in broken ligands by its first dose": [0, 0, 0, 0, 0, 0, 0], "at_400_°C_where_the_cycles_give_no_growth": {"left_on_each_nm2": {"Cl*": 2.9, "Si*": 1.6, "H*": 0.65}, "most_limiting_step": "Mo(CO)6* → Mo(CO)5* + CO*, in the dose and purge of Mo(CO)6. Its barrier on the bare face is 0.76 eV. Made ten times faster both ways, it raises the growth a few cycles later from 0.0083 to 0.082, the most of 15 tried that pile up no residue. Over the last 20 of 200 more cycles the mean growth is 0.079 with that haste, and 0.0082 without."}}, "optB88-vdW": {"outcomes": {"50 to 125 °C": "no growth of MoSi2", "150 to 175 °C": "no growth of MoSi2, with solid SiC favoured", "200 to 650 °C": "no growth of MoSi2"}, "°C": [100, 150, 200, 250, 300, 350, 400], "Mo in a cycle": [0, 0, 0, 0.012, 0.017, 0.021, 0.025], "Si in a cycle": [0, 0, 0.0051, 0, 0.0057, 0.024, 0.05], "Mo from the precursor alone, with no sink for its carbon": [0, 0, 0, 0.016, 0.02, 0.021, 0.025], "Mo from the precursor alone, if its residues can form solids, and its carbon graphite, with no barrier": [0, 0, 0, 0.016, 0.02, 0.021, 0.025], "still_changing_in_the_last_cycle": "500 °C", "C left in broken ligands by its first dose": [0, 0, 0, 0, 0, 0, 0], "at_400_°C_where_the_cycles_give_no_growth": {"left_on_each_nm2": {"Cl*": 4.1, "H*": 0.25}, "most_limiting_step": "Mo(CO)6* → Mo(CO)5* + CO*, in the dose and purge of Mo(CO)6. Its barrier on the bare face is 0.71 eV. Made ten times faster both ways, it raises the growth a few cycles later from 0.025 to 0.25, the most of 14 tried that pile up no residue. Over the last 20 of 200 more cycles the mean growth is 0.24 with that haste, and 0.025 without."}}, "RPBE": {"outcomes": {"50 to 650 °C": "no growth of MoSi2"}, "°C": [100, 150, 200, 250, 300, 350, 400], "Mo in a cycle": [0, 0, 0, 0, 0, 0, 0], "Si in a cycle": [0, 0, 0, 0, 0, 0, 0], "Mo from the precursor alone, with no sink for its carbon": [0, 0, 0, 0, 0, 0, 0], "Mo from the precursor alone, if its residues can form solids, and its carbon graphite, with no barrier": [0, 0, 0, 0, 0, 0, 0], "C left in broken ligands by its first dose": [0, 0, 0, 0, 0, 0, 0], "at_400_°C_where_the_cycles_give_no_growth": {"left_on_each_nm2": {"H*": 0.22}, "most_limiting_step": "None was confirmed. Making Cl* + H* → HCl* ten times faster both ways raises the growth a few cycles later from 5e-07 to 1.7e-06, the most of 12 tried that pile up no residue, but that gain fades. Over the last 20 of 200 more cycles the mean growth is 7e-09 with that haste, and 5.7e-08 without. No other step was followed so long."}}, "rev-vdW-DF2, if every adsorbate crowds every other": {"50 to 650 °C": "no growth of MoSi2"}, "rev-vdW-DF2, if a metal atom can join or leave the film with one halogen, as at a kink": {"50 to 650 °C": "no growth of MoSi2"}}, "one_simulated_cycle": {"about": "Cycle 100 of rev-vdW-DF2's simulation at 400 °C, on each nm². Only the largest amounts are given.", "doses": [{"dose": "Mo(CO)6", "gases_given_off_less_taken_up": {"CO(g)": 0.045, "H2(g)": 0.019, "HCl(g)": 0.015, "Mo(CO)6(g)": -0.0076}, "left_after_its_purge": {"Cl*": 2.7, "Si*": 0.23}, "change_in_solids": {}}, {"dose": "SiHCl3", "gases_given_off_less_taken_up": {"SiHCl3(g)": -1.1, "SiCl2(g)": 1.0, "H2(g)": 0.39, "HCl(g)": 0.27}, "left_after_its_purge": {"Cl*": 3.6, "Si*": 0.27}, "change_in_solids": {}}, {"dose": "H2", "gases_given_off_less_taken_up": {"HCl(g)": 0.81, "H2(g)": -0.43, "SiCl2(g)": 0.022}, "left_after_its_purge": {"Cl*": 2.7, "Si*": 0.25, "H*": 0.086}, "change_in_solids": {}}]}, "simulated_window_up_to_400_°C": {"rev-vdW-DF2": "none", "r²SCAN+rVV10": "none", "optB88-vdW": "none", "RPBE": "none", "agreement": "No functional has one.", "rev-vdW-DF2, if every adsorbate crowds every other": "none", "rev-vdW-DF2, if a metal atom can join or leave the film with one halogen, as at a kink": "none"}}